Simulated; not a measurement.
{"step": "SiBr2I* → SiBr2* + I*", "face": "TiSi(210)", "about": "Part of a network of reactions for the thermal atomic layer deposition of TiSi on itself. The slab was cut from the crystal at rev-vdW-DF2's lattice (a = 6.520, b = 3.632, c = 4.994 Å), and is 8.2 Å thick, with its lowest 56% of atoms held and Si outermost. In rev-vdW-DF2 it had the lowest surface energy of 38 endings of 9 low-index faces that aren't polar, each in its smallest cell, at chemical potentials midway between those of the film's equilibria with its two neighbouring solids. In rev-vdW-DF2's tests of this slab with Cl, CO and an adatom, a finer k-mesh than the energies' moved an energy of adsorption by up to 0.005 eV (0.3%), a wider cell (where the site was the same) by 0.006 eV (0.4%), and more held layers by 0.03 eV (1.6%), where the percentages are of those energies' mean size.", "method": "Plane-wave PAW DFT in our DFT code. rev-vdW-DF2 made the structures and vibrations, from starts that learned potentials proposed, and r²SCAN+rVV10, optB88-vdW and RPBE are single points on those structures. optB88-vdW is close kin to rev-vdW-DF2, so their agreement shows little, and RPBE has no dispersion, so it binds large fragments too weakly. A star marks what is adsorbed. Each fragment is alone in its cell on a clean face, where a film that grows is crowded and rough. Energies are electronic, with no zero-point energy unless they say so. The slab is Ti32Si32, with its lowest 36 atoms held, in a cell of 0.97 nm² by 25 Å, with a dipole correction. Its k-mesh is 2×2 shifted for structures and 3×3 shifted for energies, which are extrapolated from a Gaussian smearing of 0.2 eV. Each energy had a search for lower electronic states. rev-vdW-DF2's also tested for a magnet, and the other methods have spin only where it found one. Wavenumbers are with the slab held still, so by the reduced mass the stretch of a bond to one of its atoms is too low, by up to about half where that atom is much the lighter. Reactants and products are each at their lowest found, and apart, from runs that aren't among those timed here. Atoms count as bonded within 1.22 times the sum of their covalent radii plus 0.1 Å, and hollows of different stacking aren't told apart.", "search": "The learned potential PET-MAD began 18 scans and 40 guesses with the bonds half made, and refined the lowest, which it also tried at 24 other places. Another learned potential climbed from 32 copies of the lowest tops. DFT tried 3 of the lowest paths, and a lower one may exist. Moves between sites and conformers are taken to be faster than the step. One calculator jumped between all these structures, which is the likely cause of any warning on its trajectory's energy.", "known_errors": ["Against 15 barriers of small molecules on Ru, Rh, Ir and NiAl, derived from measurements (three are those of functionals that match molecular beams, one of them RPBE), the mean absolute error was 0.41 eV (46% of the mean size) in rev-vdW-DF2, 0.50 (55%) in r²SCAN+rVV10, 0.35 (39%) in optB88-vdW and 0.16 (18%) in RPBE. On average rev-vdW-DF2 put the 7 from the gas 0.56 eV (77%) too low, the 5 splittings on the surface 0.29 eV (31%) too low and the 3 recombinations 0.28 eV (22%) too high. In rev-vdW-DF2, 29 differences between them of over 0.2 eV (0.87 on average) were 58% off, and 86% had the right sign. So rev-vdW-DF2 missed our pass mark (0.2 eV and 25%, with differences under 50% off and 85% right in sign). RPBE met it. Trends between faces are barely tested. No measured case had a halogen, a precursor or a large ligand, or was on Mo or a silicide.", "A random 162 steps were searched again on PET-MAD alone, about three times as hard and from another seed. In rev-vdW-DF2 its top was over 0.1 eV lower (about 14% of a typical barrier) in 24, and that much higher in 11. Only 10 of the lower ones were converged saddles that lead to the products, and those were at most 0.5 eV lower.", "As a test of the program alone, VASP made r²SCAN+rVV10 single points on the same structures for 1099 steps of smaller fragments without spin. Its barriers differed from our DFT code's by a mean 0.004 eV (0.6% of their mean size), and by at most 0.03."], "outcome": "On the lowest proposed path DFT found no saddle, and its start relaxed straight to the products. The top is no stationary point: DFT relaxed it with its reacting coordinates held where PET-MAD's path was highest, and with springs on any other bond within the adsorbate that was about to part.", "top_above_the_reactants_eV": {"rev-vdW-DF2": -0.07, "r²SCAN+rVV10": 0.06, "optB88-vdW": -0.08, "RPBE": 0.08, "range": "0.16 eV, of values near zero (0.14 eV without RPBE)"}, "reaction_energy_eV": {"rev-vdW-DF2": -0.19, "r²SCAN+rVV10": -0.11, "optB88-vdW": -0.14, "RPBE": 0.02, "range": "0.21 eV, 183% of their mean size (0.08 eV without RPBE)", "signs": "too near zero to tell"}, "rates": {"about": "By transition-state theory, at kT/h over the highest in free energy of the top and the two sides, with no tunnelling, diffusion or count of equivalent paths. Where two fragments meet, a constant is per site, and is to be multiplied by both coverages. The adsorbate's atoms vibrate harmonically on a rigid slab, with imaginary modes and those under 50 cm⁻¹ raised to that, which understates the entropy of what is loosely bound.", "°C": [200, 300, 400], "forward": {"rev-vdW-DF2_zero_point_change_to_the_top_eV": -0.02, "rev-vdW-DF2_prefactor_over_the_top_at_300_°C_per_s": "6.2e+12", "log10_rate_constant_per_s": {"rev-vdW-DF2": [13.0, 13.1, 13.1], "r²SCAN+rVV10": [12.3, 12.4, 12.5], "optB88-vdW": [13.0, 13.1, 13.1], "RPBE": [12.1, 12.3, 12.4], "range": [0.9, 0.8, 0.7], "range_without_RPBE": [0.7, 0.7, 0.6]}}, "backward": {"rev-vdW-DF2_zero_point_change_to_the_top_eV": -0.01, "rev-vdW-DF2_prefactor_over_the_top_at_300_°C_per_s": "4.0e+12", "log10_rate_constant_per_s": {"rev-vdW-DF2": [10.7, 11.1, 11.5], "r²SCAN+rVV10": [10.9, 11.2, 11.4], "optB88-vdW": [11.2, 11.6, 11.8], "RPBE": [12.0, 12.2, 12.2], "range": [1.3, 1.1, 0.8], "range_without_RPBE": [0.5, 0.5, 0.4]}}}, "in_rev-vdW-DF2": {"apart": {"SiBr2I*": "Si to 1 Ti; Br to 1 Ti; I to 1 Ti", "SiBr2*": "Br to 1 Ti (×2); Si to 1 Si and 1 Ti", "I*": "I to 2 Ti"}, "along_the_path": {"top": {"eV_against_the_top_on_the_structures_mesh": 0.0, "parting_Si2–I4_Å": 2.77, "bonded": "Br to 1 Ti (×2); Si to 1 Si and 1 Ti; I to 1 Ti"}, "after": {"eV_against_the_top_on_the_structures_mesh": -0.15, "parting_Si2–I4_Å": 3.88, "bonded": "Br to 1 Ti (×2); Si to 1 Si and 1 Ti; I to 1 Ti"}}, "at_the_top": {"bonds_to_the_slab_Å": {"Br1–Ti(s)": [2.7], "Si2–Ti(s)": [2.48], "Si2–Si(s)": [2.82], "Br3–Ti(s)": [2.58], "I4–Ti(s)": [2.89]}, "own_bonds_Å": {"Br1–Si2": 2.45, "Si2–Br3": 2.77, "Si2–I4": 2.77}, "bader_charge_e": -0.93, "bader_charges_e": {"Br1": -0.55, "Si2": 0.57, "Br3": -0.54, "I4": -0.4}, "work_function_eV": {"clean": 4.59, "with_it": 4.96}, "d_band_centre_of_the_bonded_atoms_when_clean_eV": 1.02, "largest_move_of_a_slab_atom_Å": 0.26, "wavenumbers_cm-1": "38i 31 42 50 55 76 81 101 122 151 205 296", "structure_Å": "Br1 0.00 0.00 2.41; Si2 0.57 2.22 1.55; Br3 -1.87 3.29 2.32; I4 3.08 2.79 2.58; Ti(s) 0.05 -0.48 -0.25; Ti(s) 0.67 2.63 -0.89; Si(s) 2.26 0.71 -0.13; Ti(s) -2.20 3.90 -0.16; Ti(s) 3.81 2.83 -0.21"}}, "notes": ["Another path has a saddle in rev-vdW-DF2, at +0.12 eV from this top.", "In rev-vdW-DF2, optB88-vdW the top lies below the reactants or the products, so the barrier is only the rise to the higher of those."], "run_times": ["a search for a fragment's poses with the learned potential PET-MAD (68 atoms): 323 s on 16 vCPUs (AMD EPYC).", "a search for a step's saddles with the learned potential PET-MAD (68 atoms): 305 s on 16 vCPUs (AMD EPYC).", "rev-vdW-DF2 search for a saddle and its ends in our DFT code, with the learned potential PET-MAD choosing the steps, 2 runs (68 atoms): 121 to 331 s each on 16 vCPUs (AMD EPYC).", "rev-vdW-DF2 relaxation of a slab in our DFT code (64 atoms): 52 s on 16 vCPUs (Intel Xeon).", "rev-vdW-DF2 single point on a slab in our DFT code, with a search for lower electronic states, 3 runs (64 to 68 atoms): 60 to 232 s each on 16 vCPUs (AMD EPYC, Intel Xeon).", "r²SCAN+rVV10 single point on a slab in our DFT code, with a search for lower electronic states, 2 runs (64 to 68 atoms): 79 to 346 s each on 16 vCPUs (AMD EPYC, Intel Xeon).", "optB88-vdW single point on a slab in our DFT code, with a search for lower electronic states, 2 runs (64 to 68 atoms): 72 to 114 s each on 16 vCPUs (Intel Xeon).", "RPBE single point on a slab in our DFT code, with a search for lower electronic states, 2 runs (64 to 68 atoms): 32 to 55 s each on 16 vCPUs (Intel Xeon).", "searches for saddles and their ends with a learned potential, and not DFT (68 atoms): 21 s on one shared H100.", "rev-vdW-DF2 force constants of an adsorbate by finite differences in our DFT code (68 atoms): 366 s on 16 vCPUs (Intel Xeon)."]}